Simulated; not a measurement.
{"formula": "Ba2Ga3Al", "space_group": "Cm", "property": "Bader charges", "method": {"name": "r²SCAN, with Bader's analysis of the density", "program": "our DFT code", "known_error": "In our tests on over 100 crystals, our DFT code's and VASP's mean charges of an element differed by 0.01 e in the median, and by about 0.3 e at most, in perchlorates, where our DFT code's match a calculation with all the electrons."}, "notes": ["Sites are numbered by element in the order of the structure's list, and are given only where an element's atoms differ by 0.05 e or more.", "A Bader charge is not an oxidation state: in a salt it's usually smaller, and in an alloy it also counts how the atoms share the space.", "Our own script averages the atoms' charges, and gives any maximum of the density on a bond between two like atoms of a non-metal or metalloid to those atoms.", "Electrons between the atoms, as in an electride, count as an atom's unless the density has a maximum there."], "values": {"mean_charges_e": {"Ba": 1.11, "Ga": -0.78, "Al": 0.11}, "charges_of_unlike_sites_e": {"Ga1": -0.75, "Ga2": -0.71, "Ga3": -0.86}, "mean_basin_volumes_Å3": {"Ba": 27.4, "Ga": 26.6, "Al": 21.6}}, "structure": {"cell": {"a": 11.266, "b": 4.903, "c": 7.745, "beta": 133.07}, "sites": [["Ba", "2a", 0, 0, 0], ["Ba", "2a", 0.4975, 0, 0.3744], ["Ga", "2a", 0.1706, 0, 0.7666], ["Ga", "2a", 0.6697, 0, 0.9513], ["Ga", "2a", 0.8255, 0, 0.4245], ["Al", "2a", 0.3278, 0, 0.6089]], "relaxed_in": "r²SCAN", "starting_structure": "a calculated one from the Materials Project"}, "ground_state": {"method": "r²SCAN", "program": "our DFT code", "energy_above_hull_meV_per_atom": 39, "magnetic_order": "none"}, "run_times": {"this_property": ["Our DFT code, r²SCAN single point with Bader charges (6 atoms, 576 k-points): 33 s on 4 vCPUs (AMD EPYC)."]}}